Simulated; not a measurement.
{"subject": "Diffusion of one Cu adatom at a B step (with a triangular microfacet), with Ag in every second site of its edge, of Cu(111)", "series": ["Cu adatoms at a B step (with a triangular microfacet) of Cu(111), with a solute in its edge, in which the solute changes"], "substrate": "The cell has Ag₂Cu₉₄ and one adatom, in 10.07 × 11.81 Å at 90°, and is 24.2 Å high. It was cut from the fcc crystal (a = 3.561 Å in r²SCAN+rVV10), with close-packed rows along x, and its lowest 48 atoms are held. The slab is the vicinal (3 3 2) face, whose straight steps have no kinks and lie only five or six rows apart. The added element's arrangement is a chosen model, and wasn't compared with others, such as mixed, clustered or misfitted ones. The clean slab was relaxed in each semilocal method, also from one random shake, which found nothing lower by over 0.02 eV. No other reconstruction was tried, whatever the real face does.", "method": {"r²SCAN+rVV10": "Plane-wave PAW in the DFT code, with a cutoff of 450 eV (the middle of a smooth one), 3 × 3 k-points centred on Γ, Gaussian smearing of 0.15 eV extrapolated to zero, and a dipole correction. Sites and saddles were run without spin, unless a test of each found a lower magnetic state. Each site and saddle is converged to 0.03 eV/Å on DFT's own forces, and each saddle's DFT curvature along its path is negative or nearly zero, unless a doubt says otherwise. Forces had an SCF tolerance of 1e-6 eV an atom, which is looser than the default. Each energy had the default, and the program's search for lower electronic states.", "PBEsol": "Converged in the same way at its own lattice constant (+0.1%), with a cutoff of 420 eV. Its points began at r²SCAN+rVV10's, and it had no search of its own for other sites or paths.", "RPBE": "Converged in the same way at its own lattice constant (+3.2%), with a cutoff of 420 eV. Its points began at r²SCAN+rVV10's, and it had no search of its own for other sites or paths.", "search": "The learned potential PET-MAD-S v1.6.0 and then PET-OMAD-S v1.0.0, corrected to this case's 32 r²SCAN+rVV10 points, proposed the structures. From 24 unlike places it found 7 sites and traced 5 paths between sites, and 3 exchanges with one surface atom, of which DFT followed the lowest if it came within about 0.6 eV of the hops. Every energy here is DFT's, but which sites a saddle joins, and the stability of each point in other directions, rest on that corrected potential.", "left_out": "The energies have no zero-point or thermal part, and no spin–orbit coupling. The cell is neutral, and the surface has no defects but those named."}, "known_errors": ["Against 5 measured barriers along steps, r²SCAN+rVV10's median error is 35% (0.27 eV), and against 10 measured Ehrlich–Schwoebel barriers it is 0.15 eV (120% of their mean size), with 0.68 eV the worst. PBEsol's are 39% and 136%, and RPBE's 30% and 98%. Always guessing the median measured value would err by 18% and 0.05 eV (44%), so both miss our marks. It was noticed afterwards that one measured descent probably counts from a trap at the step's brink. Counted so, r²SCAN+rVV10's median error falls to 0.10 eV (85%), which still misses. Real steps have kinks, at which descent can be easier. On flat faces, mostly of metals, r²SCAN+rVV10's barriers have a median error of 26% against 87 measurements, which misses our mark of 20%.", "Against 26 measured adsorption energies of metal atoms, nearly all on metals, r²SCAN+rVV10's median error is 26% (0.53 eV; always guessing the measured median gives 15%), and it binds too strongly in 21. That misses our mark of 10%.", "A harder search from other starts, begun on another potential, was made for 7 random cases of this sort (1 slower one had not ended, and may do worse). It changed none of 27 barriers by over 0.03 eV, and 1 more had a value in only one of the searches. Rearranged structures are only met by chance, and it met one over 0.1 eV below the usual search's lowest in none of those cases.", "In 4 random cases at steps, one more layer with a finer k-mesh and more vacuum changed barriers by a mean of 0.02 eV (4% of their mean size) and at most 0.05 eV, and adsorption energies by a mean of 0.01 eV (1% or less of their mean size) and at most 0.01 eV. It changed one case's Ehrlich–Schwoebel barriers by more, from +0.09 to -0.06 eV by a hop, and from -0.07 to -0.16 by exchange. Wider terraces weren't tried. "], "meanings": "An adsorption energy is from the clean slab and the free atom, and is negative where the atom binds. The terrace's hop runs along the step, between the first and second rows behind the edge's own. A barrier for descending counts from the lowest site at the brink, or from the terrace's if the brink has none. An Ehrlich–Schwoebel barrier is the descent's saddle less that of the terrace's hop. In an exchange the adatom takes the place of an atom of the edge, and pushes it out to the step's foot. Exchange on the terrace and along the foot isn't covered, though on some (100) faces it is the terrace's easier move.", "doubts": ["Some of these results are doubtful; see the notes after them."], "energies_eV": {"barrier for hopping on the terrace": {"r²SCAN+rVV10": 0.065, "PBEsol": 0.07, "RPBE": 0.061}, "barrier for hopping along the step's foot": {"r²SCAN+rVV10": 0.559, "PBEsol": 0.553, "RPBE": 0.464}, "barrier for descending by a hop": {"r²SCAN+rVV10": 0.738, "PBEsol": 0.719, "RPBE": 0.555}, "Ehrlich–Schwoebel barrier, by a hop": {"r²SCAN+rVV10": 0.611, "PBEsol": 0.583, "RPBE": 0.43}, "barrier for descending by exchange": {"r²SCAN+rVV10": 0.106, "PBEsol": 0.101, "RPBE": 0.123}, "Ehrlich–Schwoebel barrier, by exchange": {"r²SCAN+rVV10": -0.021, "PBEsol": -0.035, "RPBE": -0.001}, "energy at the step's foot, from the terrace": {"r²SCAN+rVV10": -0.626, "PBEsol": -0.632, "RPBE": -0.435}, "adsorption energy at the step's foot": {"r²SCAN+rVV10": -3.803, "PBEsol": -3.746, "RPBE": -2.761}, "adsorption energy in the rearranged structure": {"r²SCAN+rVV10": -4.125}}, "agreement_between_methods": ["The barrier for hopping along the step's foot spans 0.095 eV among these 3 methods, or 18% of their mean size.", "The adsorption energy at the step's foot spans 1.042 eV among these 3 methods, or 30% of their mean size.", "Of descent by a hop and descent by exchange, descent by exchange is lower in r²SCAN+rVV10, PBEsol and RPBE.", "They agree on the sign of each energy that more than one of them gives."], "rates_per_second": {"about": "At 25, 100, 250 and 400 °C, for crossing one copy of that saddle from the site that its barrier counts from, by transition-state theory with no tunnelling or recrossing. Every method takes r²SCAN+rVV10's prefactors, which treat the adatom alone, on a held slab, as a quantum harmonic oscillator. The prefactors haven't been checked against measurements, and an error of 0.1 eV in a barrier changes a rate 49-fold at 25 °C and 5.6-fold at 400 °C.", "hopping on the terrace": {"prefactor": "2.0e12, 2.0e12, 2.0e12, 2.0e12 (from vibrations of 2.6, 2.8 and 5.7 THz at the site, and 3.6 and 5.8 THz across the saddle)", "note": "The barrier is under 3 kT from 25 °C in r²SCAN+rVV10, PBEsol and RPBE. The motion is then no longer by separate hops, and the rate is only a scale.", "r²SCAN+rVV10": "1.6e11, 2.6e11, 4.7e11, 6.4e11", "PBEsol": "1.3e11, 2.2e11, 4.2e11, 5.9e11", "RPBE": "1.8e11, 3.0e11, 5.1e11, 6.9e11", "fastest_over_slowest": "1.4, 1.3, 1.2, 1.2"}, "hopping along the step's foot": {"prefactor": "2.5e12, 2.5e12, 2.5e12, 2.5e12 (from vibrations of 2.7, 4.6 and 5.1 THz at the site, and 4.2 and 6.1 THz across the saddle)", "r²SCAN+rVV10": "8.9e2, 7.1e4, 1.0e7, 1.6e8", "PBEsol": "1.1e3, 8.5e4, 1.2e7, 1.8e8", "RPBE": "3.6e4, 1.4e6, 8.5e7, 8.4e8", "fastest_over_slowest": "40, 19, 8.2, 5.1"}, "descending by a hop": {"prefactor": "2.7e12, 2.7e12, 2.7e12, 2.7e12 (from vibrations of 2.3, 2.9 and 5.8 THz at the site, and 2.6 and 5.5 THz across the saddle)", "r²SCAN+rVV10": "9.0e-1, 2.9e2, 2.1e5, 8.0e6", "PBEsol": "1.9e0, 5.2e2, 3.2e5, 1.1e7", "RPBE": "1.1e3, 8.6e4, 1.2e7, 1.9e8", "fastest_over_slowest": "1.2e3, 3.0e2, 58, 23"}, "descending by exchange": {"prefactor": "2.0e12, 2.0e12, 2.0e12, 2.0e12 (assumed to be that for hopping on the terrace, so these rates may be tenfold off or more)", "note": "The barrier is under 3 kT from 250 °C in r²SCAN+rVV10, PBEsol and RPBE. The motion is then no longer by separate hops, and the rate is only a scale.", "r²SCAN+rVV10": "3.2e10, 7.3e10, 1.9e11, 3.2e11", "PBEsol": "3.9e10, 8.6e10, 2.1e11, 3.5e11", "RPBE": "1.6e10, 4.3e10, 1.3e11, 2.4e11", "fastest_over_slowest": "2.4, 2, 1.6, 1.5"}}, "sites_and_saddles_in_r²SCAN+rVV10": {"terrace site": {"nearest_neighbours_A": "2 Cu at 2.35, 1 Cu at 2.36", "distance_beyond_the_edge's_row_A": -2.81, "height_over_the_edge's_row_A": 1.91, "most_displaced_atom_of_the_slab": "Ag, by 0.05 Å", "adatom's_Bader_charge_e": 0.03, "adatom's_Hirshfeld_moment_muB": 0.0, "change_in_the_work_function_eV": -0.27, "atoms_around_the_adatom_A": "Cu 0.00 0.00 0.00; Cu -1.30 0.99 -1.69; Cu 1.30 0.99 -1.69; Cu 0.00 -1.16 -2.06; Ag 0.00 3.21 -1.07; Cu -2.51 -1.14 -2.03; Cu 2.51 -1.14 -2.03; Cu 1.26 -0.04 -3.94; Cu -1.25 -0.04 -3.94; Cu 0.00 2.13 -3.55"}, "saddle on the terrace": {"energy_over_the_terrace_site_eV": 0.065, "nearest_neighbours_A": "1 Cu at 2.29, 1 Cu at 2.30, 1 Cu at 2.71, 1 Cu at 2.73", "distance_beyond_the_edge's_row_A": -3.21, "height_over_the_edge's_row_A": 1.9, "most_displaced_atom_of_the_slab": "Cu, by 0.12 Å", "adatom's_Bader_charge_e": 0.04, "adatom's_Hirshfeld_moment_muB": 0.0, "change_in_the_work_function_eV": -0.26, "adatom's_rough_share_of_the_motion_along_the_path": 0.99, "atoms_around_the_adatom_A": "Cu 0.00 0.00 0.00; Cu -0.64 1.45 -1.66; Cu 0.69 -0.80 -2.04; Cu -1.81 -0.73 -1.88; Cu 1.85 1.32 -1.51; Cu -0.59 -2.89 -2.33; Cu -3.13 1.38 -1.58; Cu 0.65 3.50 -1.31; Cu 3.19 -0.75 -1.96; Cu -0.60 0.35 -3.87"}, "site at the brink": {"energy_over_the_terrace_site_eV": -0.061, "nearest_neighbours_A": "1 Cu at 2.32, 2 Cu at 2.38", "distance_beyond_the_edge's_row_A": -1.2, "height_over_the_edge's_row_A": 1.88, "most_displaced_atom_of_the_slab": "Cu, by 0.09 Å", "adatom's_Bader_charge_e": 0.0, "adatom's_Hirshfeld_moment_muB": 0.0, "change_in_the_work_function_eV": -0.23, "atoms_around_the_adatom_A": "Cu 0.00 0.00 0.00; Cu 0.00 1.59 -1.69; Cu 1.26 -0.63 -1.91; Cu -1.26 -0.63 -1.91; Ag 2.50 1.62 -1.29; Ag -2.50 1.62 -1.29; Cu 0.00 -2.74 -2.29; Cu 0.00 0.53 -3.85"}, "saddle of the descent by a hop": {"energy_over_the_terrace_site_eV": 0.677, "nearest_neighbours_A": "1 Cu at 2.26, 1 Ag at 2.54", "distance_beyond_the_edge's_row_A": 1.12, "height_over_the_edge's_row_A": 1.79, "most_displaced_atom_of_the_slab": "Ag, by 0.06 Å", "adatom's_Bader_charge_e": 0.02, "adatom's_Hirshfeld_moment_muB": 0.0, "change_in_the_work_function_eV": -0.19, "adatom's_rough_share_of_the_motion_along_the_path": 0.98, "atoms_around_the_adatom_A": "Cu 0.00 0.00 0.00; Cu 0.65 -0.82 -2.01; Ag -1.87 -0.62 -1.60; Ag 3.14 -0.62 -1.62; Cu -0.62 -2.92 -2.24; Cu -0.62 0.42 -3.72; Cu 1.90 -2.92 -2.25; Cu 1.90 0.42 -3.72"}, "saddle of the descent by exchange": {"energy_over_the_terrace_site_eV": 0.045, "nearest_neighbours_A": "1 Cu at 2.30, 1 Cu at 2.38, 1 Cu at 2.39", "distance_beyond_the_edge's_row_A": -0.84, "height_over_the_edge's_row_A": 1.65, "most_displaced_atom_of_the_slab": "Cu, by 0.67 Å", "adatom's_Bader_charge_e": -0.02, "adatom's_Hirshfeld_moment_muB": 0.0, "change_in_the_work_function_eV": -0.13, "adatom's_rough_share_of_the_motion_along_the_path": 0.19, "atoms_around_the_adatom_A": "Cu 0.00 0.00 0.00; Cu 0.00 1.79 -1.46; Cu -1.25 -1.03 -1.75; Cu 1.25 -1.03 -1.75; Ag -2.45 1.20 -1.14; Ag 2.46 1.20 -1.14; Cu 0.00 0.18 -3.60; Cu 0.00 -3.14 -2.14"}, "site at the step's foot": {"energy_over_the_terrace_site_eV": -0.626, "nearest_neighbours_A": "1 Cu at 2.35, 1 Cu at 2.39, 1 Cu at 2.46, 1 Cu at 2.49, 1 Ag at 2.61", "distance_beyond_the_edge's_row_A": 2.26, "height_over_the_edge's_row_A": -0.05, "most_displaced_atom_of_the_slab": "Cu, by 0.08 Å", "adatom's_Bader_charge_e": 0.02, "adatom's_Hirshfeld_moment_muB": 0.0, "change_in_the_work_function_eV": -0.02, "atoms_around_the_adatom_A": "Cu 0.00 0.00 0.00; Cu -1.06 1.13 -1.77; Cu 0.24 -1.05 -2.13; Cu -0.99 -2.23 -0.31; Cu 1.48 1.08 -1.68; Ag 1.53 -2.11 -0.01; Cu -2.27 -1.02 -2.08; Cu 0.23 3.20 -1.35; Cu 2.77 -1.03 -2.10; Ag -3.52 -2.09 -0.04; Cu -3.55 1.09 -1.72; Cu -1.02 -0.01 -4.02; Cu -2.30 3.23 -1.37"}, "saddle along the step's foot": {"energy_over_the_terrace_site_eV": -0.067, "nearest_neighbours_A": "1 Cu at 2.24, 1 Ag at 2.45, 2 Cu at 2.60", "distance_beyond_the_edge's_row_A": 2.33, "height_over_the_edge's_row_A": -0.05, "most_displaced_atom_of_the_slab": "Ag, by 0.33 Å", "adatom's_Bader_charge_e": 0.08, "adatom's_Hirshfeld_moment_muB": 0.0, "change_in_the_work_function_eV": -0.04, "adatom's_rough_share_of_the_motion_along_the_path": 0.94, "atoms_around_the_adatom_A": "Cu 0.00 0.00 0.00; Cu 0.00 1.14 -1.92; Ag 0.00 -2.45 0.09; Cu -1.23 -1.08 -2.01; Cu 1.23 -1.08 -2.01; Cu 2.50 1.02 -1.69; Cu -2.50 1.02 -1.69; Cu -2.50 -2.31 -0.31; Cu 2.50 -2.31 -0.31; Cu -1.27 3.15 -1.38; Cu 1.27 3.15 -1.38; Cu 0.00 -0.09 -4.03; Cu 0.00 -3.29 -2.47"}, "rearranged structure": {"energy_over_the_terrace_site_eV": -0.948, "nearest_neighbours_A": "1 Cu at 2.43, 2 Cu at 2.45, 1 Cu at 2.48, 2 Cu at 2.49, 1 Cu at 2.50, 1 Ag at 2.65", "distance_beyond_the_edge's_row_A": 0.01, "height_over_the_edge's_row_A": 0.05, "most_displaced_atom_of_the_slab": "Ag, by 2.49 Å, with its neighbours 1 Cu at 2.59, 2 Cu at 2.60, 1 Cu at 2.63, 1 Cu at 2.65 Å", "adatom's_Bader_charge_e": -0.02, "adatom's_Hirshfeld_moment_muB": 0.0, "change_in_the_work_function_eV": -0.07, "atoms_around_the_adatom_A": "Cu 0.00 0.00 0.00; Cu 0.00 -1.00 -2.22; Cu 2.45 0.00 -0.03; Cu -2.45 -0.01 0.00; Cu 1.25 -2.12 -0.33; Cu -1.25 -2.13 -0.33; Cu 1.26 1.20 -1.78; Cu -1.25 1.18 -1.82; Ag -1.25 2.27 0.55; Cu 2.51 -0.99 -2.22; Cu -2.52 -1.00 -2.22; Cu 0.02 3.34 -1.44"}}, "clean_surface": {"work_function_eV": {"r²SCAN+rVV10": 4.67, "PBEsol": 4.71, "RPBE": 4.37}}, "free_atom": {"moment_muB": {"r²SCAN+rVV10": 1.0, "PBEsol": 1.0, "RPBE": 1.0}}, "notes_on_the_results": {"doubts": ["The search met a structure in which the atom has gone beneath the surface, or displaced or reacted with its atoms, and which is 0.32 eV lower in r²SCAN+rVV10. So any barriers are those of a metastable adatom, and the barrier to that structure, which wasn't calculated, may be lower."]}, "run_times": ["r²SCAN+rVV10 relaxation of a bulk metal in the DFT code (1 atoms): 8 s on 8 vCPUs (AMD EPYC).", "r²SCAN+rVV10 relaxation of a clean slab (96 atoms): 694 s on 16 vCPUs (AMD EPYC).", "search for sites and paths on the learned potential PET-MAD-S v1.6.0 (97 atoms): 821 s on 8 vCPUs (AMD EPYC).", "r²SCAN+rVV10 single points that steer the search in the DFT code, 5 runs (97 atoms): 99 to 791 s each on 16 vCPUs (AMD EPYC, Intel Xeon).", "search for sites and paths on the learned potential PET-OMAD-S v1.0.0, corrected to the DFT points so far, 3 runs (97 atoms): 136 to 398 s each on 8 vCPUs (AMD EPYC, Intel Xeon).", "r²SCAN+rVV10 points that settle a minimum, and its search for lower states, in the DFT code, 4 runs (97 atoms): 524 to 1,244 s each on 16 vCPUs (AMD EPYC, Intel Xeon).", "r²SCAN+rVV10 points that settle a saddle, and its search for lower states, in the DFT code, 5 runs (97 atoms): 640 to 1,315 s each on 16 vCPUs (AMD EPYC, Intel Xeon).", "r²SCAN+rVV10 single point of a clean slab, with the search for lower states, in the DFT code (96 atoms): 848 s on 16 vCPUs (AMD EPYC).", "r²SCAN+rVV10 states of a free atom in the DFT code (1 atoms): 31 s on 8 vCPUs (AMD EPYC).", "r²SCAN+rVV10 single points for the adatom's vibrations in the DFT code, 6 runs (97 atoms): 264 to 659 s each on 16 vCPUs (AMD EPYC, Intel Xeon).", "PBEsol relaxation of a bulk metal in the DFT code (1 atoms): 7 s on 8 vCPUs (AMD EPYC).", "PBEsol relaxation of a clean slab, 2 runs (96 atoms): 38 to 437 s each on 16 vCPUs (AMD EPYC).", "PBEsol single point of a clean slab, with the search for lower states, in the DFT code (96 atoms): 491 s on 16 vCPUs (Intel Xeon).", "PBEsol states of a free atom in the DFT code (1 atoms): 11 s on 8 vCPUs (AMD EPYC).", "PBEsol points that settle a minimum, and its search for lower states, in the DFT code, 3 runs (97 atoms): 401 to 656 s each on 16 vCPUs (AMD EPYC, Intel Xeon).", "PBEsol points that settle a saddle, and its search for lower states, in the DFT code, 5 runs (97 atoms): 312 to 526 s each on 16 vCPUs (AMD EPYC, Intel Xeon).", "RPBE relaxation of a bulk metal in the DFT code (1 atoms): 6 s on 8 vCPUs (AMD EPYC).", "RPBE relaxation of a clean slab, 2 runs (96 atoms): 45 to 471 s each on 16 vCPUs (AMD EPYC).", "RPBE single point of a clean slab, with the search for lower states, in the DFT code (96 atoms): 621 s on 16 vCPUs (AMD EPYC).", "RPBE states of a free atom in the DFT code (1 atoms): 11 s on 8 vCPUs (AMD EPYC).", "RPBE points that settle a minimum, and its search for lower states, in the DFT code, 3 runs (97 atoms): 419 to 717 s each on 16 vCPUs (AMD EPYC, Intel Xeon).", "RPBE points that settle a saddle, and its search for lower states, in the DFT code, 5 runs (97 atoms): 521 to 782 s each on 16 vCPUs (AMD EPYC, Intel Xeon)."]}